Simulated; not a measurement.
{"property": "hyperfine couplings of a paramagnetic defect, as ESR and ENDOR would see them", "host": "α-Al₂O₃", "formula": "Al2O3", "defect": "Mg on a site of Al next to a vacancy of O", "symbol": "Mg_Al–v_O", "charge": 0, "spin_S": "1/2", "method": "Every coupling is calculated by DFT, and not measured, in the plane-wave PAW program VASP 6.6.1 (a patched build), with the tensors as in Szász, Hornos, Marsman and Gali (Phys. Rev. B 88, 075202). Each is under its method's name: the screened hybrid HSE06; DD-PBE0, an unscreened hybrid with a share of 1/ε∞ = 0.322 of exact exchange (with ε∞ from r²SCAN in our DFT code); the meta-GGA r²SCAN; or the GGA PBEsol. With less exact exchange a trapped carrier tends to spread further. The cell has 190 sites, on r²SCAN's lattice from our DFT code, with the Γ point alone, a cutoff of 405 eV and the PAW files Al_GW, Mg_pv and O. The starting structure and the spin came from an earlier search over sites, shapes and spins, in r²SCAN and HSE06 in our DFT code. HSE06 relaxed it at that spin, aiming at forces under 0.05 eV/Å. Each method was then made self-consistent at that one structure and spin, from HSE06's orbitals. The contact term includes VASP's perturbative term for the core's polarisation at O, which VASP finds with a GGA's potential in every method. It leaves out the frozen core's polarisation at Al and Mg. The calculation is scalar-relativistic, with no spin–orbit coupling, and so has no g shift and no orbital term. It has no vibrations either. Nuclear spins, moments and abundances are from EasySpin's table, after Stone (IAEA INDC(NDS)-0658 and 0650).", "lab_check": "For nuclei other than transition-metal guests' own, the method passed its check against 73 measured couplings of 45 centres: HSE06's median error in a coupling's size was 7%, with 65 within 30%. DD-PBE0's was 7%, r²SCAN's 10% and PBEsol's 19%. HSE06's median error in 16 measured quadrupole couplings' sizes was 8%, and 58 of 71 centres had the point group of their source's model. Signs weren't checked, and many of the measured values were read from abstracts or from others' tables. Another 8 measured centres have no finished calculation.", "known_error": "In tests in HSE06 on a few centres, the largest coupling of the atom with the most spin changed by up to 7% in a cell twice as large (5 centres, in SiC, AlN, Si₃N₄ and HfO₂), by up to 3% with a higher cutoff and finer grids (9 centres), and by under 1% when relaxed further (10). In the first two of those tests, weaker couplings changed by up to 11% and 6%. All of those were at the Γ point. For five more centres in smaller cells of InGaZnO₄, In₂O₃ and ZnO, three of them at a mean-value point, the higher cutoff and finer grids changed none by over 4%. In narrower gaps the spin reaches further, and the errors are larger: for Se⁺ in Si, in PBEsol, 512 sites on a mesh changed the nearest Si's coupling by about 20%, and a weaker one by over a factor of two. Each PAW file was tested on a few small radicals or free ions, against all-electron X2C in PySCF in the same functional, with the coupling's operator by our own code. Each isotope below has VASP's error in a for the worst test with s-like spin, and for the worst with pure p or d spin, whose a comes from polarisation alone, where there was such a test. Those errors are percentages of the all-electron HSE06 value, and a positive one lies on the side away from zero. With p or d spin, much of r²SCAN's and PBEsol's difference from HSE06 in a is this error in the core's treatment, so b and the atoms' spins compare the functionals more fairly. The field gradients weren't tested in that way. Quadrupole couplings of B, Zn, Ga, Ge and In may be somewhat off. Searching 61 defects again, with three times the random moves, found a lower state at 7 of their 183 stable charges (4%).", "definitions": "Couplings are for H = S·A·I, with the state's whole spin S, and include the sign of the isotope's magnetic moment. The isotropic part a is the contact term. The axial part b is half of the dipolar principal value of largest size, so an axial tensor has a + 2b along its axis and a − b across it. At g = 2, 28.0 MHz splits a line by 1 mT. Vzz is the electric field gradient's principal value of largest size, and η is |Vxx − Vyy|/|Vzz|. In the methods other than HSE06, b and Vzz are from the principal values whose axes lie nearest to HSE06's. An atom's spin is the net spin, in electrons, of all the space that is nearer to it than to any other atom, so a vacancy's is shared among its neighbours. The parts by angular momentum are those within its PAW sphere, which misses much of a diffuse orbital and can take in some of a neighbour's. Places are in Å from the defect's middle. They and the axes are in the Cartesian frame of the primitive cell below. A small v is a vacancy.", "notes": ["The quadrupole coupling of Al may be somewhat too small, through its PAW file."], "structure_in_HSE06": {"in_words": "One Mg lies on a 6-fold site of Al, with 5 O at 1.94 to 2.08 Å. A 4-fold site of O is empty, 1.83 Å from the Mg.", "atoms_as_element_x_y_z_spin": ["Mg 0.46 0.69 -0.39 0.18", "O -0.30 2.27 0.43 0.01", "O 2.22 0.55 0.43 0.01", "Al 0.51 -2.13 1.30 0.25", "Al -1.98 -0.70 1.76 0.14", "O 1.21 -0.61 -1.81 0.02", "O -1.05 0.65 -1.81 0.02", "O 1.19 1.99 -1.83 0.00", "Al -2.00 -0.68 -1.03 0.10", "O -2.59 0.55 0.38 0.04", "O -2.61 -1.92 0.39 0.05"]}, "spin_on_all_atoms_by_element": {"HSE06": {"Al": 0.51, "Mg": 0.18, "O": 0.31}, "DD-PBE0": {"Al": 0.51, "Mg": 0.18, "O": 0.31}, "r²SCAN": {"Al": 0.51, "Mg": 0.17, "O": 0.32}, "PBEsol": {"Al": 0.5, "Mg": 0.17, "O": 0.33}}, "isotopes": {"²⁵Mg": {"I": "5/2", "γ/2π_MHz/T": -2.608, "Q_barn": 0.199, "natural_abundance_percent": 10.0, "tests_on_radicals": {"with s-like spin": {"all_electron_a_in_HSE06_MHz": -177, "VASP's_error_percent": {"HSE06": 0, "r²SCAN": -6, "PBEsol": 0}}, "VASP's_error_in_b_in_HSE06_percent": 1}}, "²⁷Al": {"I": "5/2", "γ/2π_MHz/T": 11.103, "Q_barn": 0.1466, "natural_abundance_percent": 100.0, "tests_on_radicals": {"with s-like spin": {"all_electron_a_in_HSE06_MHz": 640, "VASP's_error_percent": {"HSE06": -1, "r²SCAN": -5, "PBEsol": 0}}, "with pure p spin": {"all_electron_a_in_HSE06_MHz": -118, "VASP's_error_percent": {"HSE06": 4, "r²SCAN": 11, "PBEsol": -4}}, "VASP's_error_in_b_in_HSE06_percent": 0}}, "¹⁷O": {"I": "5/2", "γ/2π_MHz/T": -5.774, "Q_barn": -0.0256, "natural_abundance_percent": 0.038, "tests_on_radicals": {"with s-like spin": {"all_electron_a_in_HSE06_MHz": -275, "VASP's_error_percent": {"HSE06": 3, "r²SCAN": 15, "PBEsol": 6}}, "with pure p spin": {"all_electron_a_in_HSE06_MHz": -58.8, "VASP's_error_percent": {"HSE06": 5, "r²SCAN": 69, "PBEsol": 19}}, "VASP's_error_in_b_in_HSE06_percent": 2}}}, "about_the_shells": "No symmetry was imposed on the runs. The approximate point group has those of the crystal's operations that keep the nearby atoms within 0.07 Å (0.2 Å in a flexible network, if its bonds match), and the main spins and their couplings within 15%, in HSE06 or on a mesh if one was run. Spins and tensors are averaged over it, since the supercell and its k-point often have less symmetry than the defect. Where they split like nuclei by more than that, the group found is too low. A shell is the nuclei of one element that lie about as far from the defect's middle and whose principal values match within about 5% of the largest, by symmetry or by chance. Its values are their mean, and its place, neighbours and axis are those of one of them. Only the defect's own atoms, those with the most spin and the most strongly coupled are given, and none that lies nearly as close to the defect's image in the next cell. The values are for one frozen structure, whose spin can be gathered on fewer atoms than ESR finds. A real centre that hops or tunnels between like distortions shows their average, and one on another of the host's sites may differ.", "approximate_point_group": "C1", "shells": [{"nucleus": "²⁵Mg", "count": 1, "role": "the defect's own", "place_Å": "0.46 0.69 -0.39", "from_the_nearest_atom_with_the_most_spin_Å": 3.28, "neighbours": "5 O at 1.94 to 2.08 Å", "spin_on_each_atom": {"HSE06": 0.176, "DD-PBE0": 0.177, "r²SCAN": 0.172, "PBEsol": 0.17}, "spin_in_its_sphere_in_HSE06": {"s": 0.009, "p": 0.012, "d": 0.004}, "isotropic_a_MHz": {"HSE06": -21.4, "DD-PBE0": -21.3, "r²SCAN": -19.9, "PBEsol": -22.5}, "axial_b_MHz": {"HSE06": -2.16, "DD-PBE0": -2.17, "r²SCAN": -2.22, "PBEsol": -2.05}, "principal_values_in_HSE06_MHz": [-25.7, -19.3, -19.2], "axis_of_b_in_HSE06": "0.47 0.74 -0.49", "quadrupole_coupling_eQVzz/h_MHz": {"HSE06": 13.1, "DD-PBE0": 13.1, "r²SCAN": 13.0, "PBEsol": 12.6}, "η_in_HSE06": 0.31}, {"nucleus": "²⁷Al", "count": 1, "role": "the one with the most spin in HSE06", "place_Å": "0.51 -2.13 1.30", "neighbours": "5 O at 1.84 to 1.96 Å", "spin_on_each_atom": {"HSE06": 0.254, "DD-PBE0": 0.255, "r²SCAN": 0.252, "PBEsol": 0.243}, "spin_in_its_sphere_in_HSE06": {"s": 0.022, "p": 0.036, "d": 0.012}, "isotropic_a_MHz": {"HSE06": 197, "DD-PBE0": 195, "r²SCAN": 203, "PBEsol": 206}, "axial_b_MHz": {"HSE06": 16.3, "DD-PBE0": 16.3, "r²SCAN": 16.3, "PBEsol": 15.8}, "principal_values_in_HSE06_MHz": [230, 181, 181], "axis_of_b_in_HSE06": "-0.48 0.71 -0.51", "quadrupole_coupling_eQVzz/h_MHz": {"HSE06": 5.8, "DD-PBE0": 5.85, "r²SCAN": 5.22, "PBEsol": 5.7}, "η_in_HSE06": 0.35}, {"nucleus": "²⁷Al", "count": 1, "place_Å": "-1.98 -0.70 1.76", "from_the_nearest_atom_with_the_most_spin_Å": 2.91, "neighbours": "5 O at 1.80 to 1.96 Å", "spin_on_each_atom": {"HSE06": 0.139, "DD-PBE0": 0.14, "r²SCAN": 0.137, "PBEsol": 0.135}, "spin_in_its_sphere_in_HSE06": {"s": 0.006, "p": 0.015, "d": 0.01}, "isotropic_a_MHz": {"HSE06": 54.3, "DD-PBE0": 52.9, "r²SCAN": 54.7, "PBEsol": 64.0}, "axial_b_MHz": {"HSE06": 8.13, "DD-PBE0": 8.12, "r²SCAN": 7.98, "PBEsol": 8.07}, "principal_values_in_HSE06_MHz": [70.5, 46.2, 46.1], "axis_of_b_in_HSE06": "0.79 0.03 -0.61", "quadrupole_coupling_eQVzz/h_MHz": {"HSE06": 4.48, "DD-PBE0": 4.52, "r²SCAN": 4.14, "PBEsol": 4.3}, "η_in_HSE06": 0.28}, {"nucleus": "¹⁷O", "count": 1, "place_Å": "-0.99 -2.05 2.54", "from_the_nearest_atom_with_the_most_spin_Å": 1.96, "neighbours": "4 Al at 1.85 to 2.00 Å", "spin_on_each_atom": {"HSE06": 0.038, "DD-PBE0": 0.038, "r²SCAN": 0.039, "PBEsol": 0.038}, "spin_in_its_sphere_in_HSE06": {"s": 0.004, "p": 0.025}, "isotropic_a_MHz": {"HSE06": -36.5, "DD-PBE0": -37.0, "r²SCAN": -38.6, "PBEsol": -34.5}, "core's_part_of_a_in_HSE06_MHz": 3.85, "axial_b_MHz": {"HSE06": -5.63, "DD-PBE0": -5.66, "r²SCAN": -6.03, "PBEsol": -5.44}, "principal_values_in_HSE06_MHz": [-47.7, -30.9, -30.8], "axis_of_b_in_HSE06": "-0.23 -0.44 0.87", "quadrupole_coupling_eQVzz/h_MHz": {"HSE06": 2.81, "DD-PBE0": 2.81, "r²SCAN": 2.73, "PBEsol": 2.65}, "η_in_HSE06": 0.64}, {"nucleus": "²⁷Al", "count": 1, "place_Å": "-2.00 -0.68 -1.03", "from_the_nearest_atom_with_the_most_spin_Å": 3.72, "neighbours": "5 O at 1.79 to 1.98 Å", "spin_on_each_atom": {"HSE06": 0.104, "DD-PBE0": 0.104, "r²SCAN": 0.102, "PBEsol": 0.103}, "spin_in_its_sphere_in_HSE06": {"s": 0.004, "p": 0.01, "d": 0.007}, "isotropic_a_MHz": {"HSE06": 34.2, "DD-PBE0": 32.5, "r²SCAN": 35.8, "PBEsol": 44.2}, "axial_b_MHz": {"HSE06": 5.93, "DD-PBE0": 5.87, "r²SCAN": 5.87, "PBEsol": 6.12}, "principal_values_in_HSE06_MHz": [46.1, 28.4, 28.3], "axis_of_b_in_HSE06": "0.78 -0.06 0.63", "quadrupole_coupling_eQVzz/h_MHz": {"HSE06": 5.75, "DD-PBE0": 5.83, "r²SCAN": 5.34, "PBEsol": 5.43}, "η_in_HSE06": 0.24}, {"nucleus": "¹⁷O", "count": 1, "place_Å": "-2.61 -1.92 0.39", "from_the_nearest_atom_with_the_most_spin_Å": 3.26, "neighbours": "4 Al at 1.87 to 1.98 Å", "spin_on_each_atom": {"HSE06": 0.046, "DD-PBE0": 0.046, "r²SCAN": 0.047, "PBEsol": 0.047}, "spin_in_its_sphere_in_HSE06": {"s": 0.004, "p": 0.024}, "isotropic_a_MHz": {"HSE06": -31.0, "DD-PBE0": -31.5, "r²SCAN": -33.5, "PBEsol": -29.6}, "core's_part_of_a_in_HSE06_MHz": 3.84, "axial_b_MHz": {"HSE06": -5.51, "DD-PBE0": -5.54, "r²SCAN": -6.02, "PBEsol": -5.41}, "principal_values_in_HSE06_MHz": [-42.0, -25.6, -25.5], "axis_of_b_in_HSE06": "0.87 0.49 0.08", "quadrupole_coupling_eQVzz/h_MHz": {"HSE06": 2.54, "DD-PBE0": 2.54, "r²SCAN": 2.47, "PBEsol": 2.39}, "η_in_HSE06": 0.37}, {"nucleus": "¹⁷O", "count": 1, "place_Å": "-2.59 0.55 0.38", "from_the_nearest_atom_with_the_most_spin_Å": 4.2, "neighbours": "4 Al at 1.88 to 1.96 Å", "spin_on_each_atom": {"HSE06": 0.039, "DD-PBE0": 0.038, "r²SCAN": 0.04, "PBEsol": 0.04}, "spin_in_its_sphere_in_HSE06": {"s": 0.003, "p": 0.021}, "isotropic_a_MHz": {"HSE06": -28.0, "DD-PBE0": -28.2, "r²SCAN": -30.4, "PBEsol": -27.3}, "core's_part_of_a_in_HSE06_MHz": 3.36, "axial_b_MHz": {"HSE06": -4.87, "DD-PBE0": -4.9, "r²SCAN": -5.33, "PBEsol": -4.79}, "principal_values_in_HSE06_MHz": [-37.7, -23.1, -23.1], "axis_of_b_in_HSE06": "0.86 -0.51 -0.06", "quadrupole_coupling_eQVzz/h_MHz": {"HSE06": 2.74, "DD-PBE0": 2.75, "r²SCAN": 2.68, "PBEsol": 2.59}, "η_in_HSE06": 0.34}, {"nucleus": "¹⁷O", "count": 1, "place_Å": "1.18 -0.81 2.54", "from_the_nearest_atom_with_the_most_spin_Å": 1.94, "neighbours": "4 Al at 1.87 to 1.99 Å", "spin_on_each_atom": {"HSE06": 0.035, "DD-PBE0": 0.035, "r²SCAN": 0.035, "PBEsol": 0.036}, "spin_in_its_sphere_in_HSE06": {"s": 0.002, "p": 0.02}, "isotropic_a_MHz": {"HSE06": -18.6, "DD-PBE0": -18.9, "r²SCAN": -20.1, "PBEsol": -17.2}, "core's_part_of_a_in_HSE06_MHz": 3.25, "axial_b_MHz": {"HSE06": -4.46, "DD-PBE0": -4.47, "r²SCAN": -4.93, "PBEsol": -4.38}, "principal_values_in_HSE06_MHz": [-27.5, -14.1, -14.1], "axis_of_b_in_HSE06": "0.58 -0.04 0.81", "quadrupole_coupling_eQVzz/h_MHz": {"HSE06": 1.87, "DD-PBE0": 1.88, "r²SCAN": 1.72, "PBEsol": 1.72}, "η_in_HSE06": 0.53}], "agreement_between_methods": {"about": "Each is against HSE06. The overlap is 1 − Σ|s − s′|/Σ(|s| + |s′|) over all atoms, and is 1 where their spins are the same. The counts and the mean are over the shells above that have a principal value of 5 MHz or more in HSE06, and the mean is of the changes' sizes, in the principal value whose axis lies nearest to that of HSE06's largest.", "DD-PBE0": {"overlap_of_the_atoms'_spins": 1.0, "shells_with_the_same_sign_of_a": "8 of 8", "same_strongest_shell": true, "mean_change_in_the_largest_principal_value_percent": 2}, "r²SCAN": {"overlap_of_the_atoms'_spins": 0.99, "shells_with_the_same_sign_of_a": "8 of 8", "same_strongest_shell": true, "mean_change_in_the_largest_principal_value_percent": 5}, "PBEsol": {"overlap_of_the_atoms'_spins": 0.98, "shells_with_the_same_sign_of_a": "8 of 8", "same_strongest_shell": true, "mean_change_in_the_largest_principal_value_percent": 7}}, "host_crystal": {"space_group": "R-3c", "primitive_cell_Å": ["-4.7596 0.0000 0.0000", "2.3798 -4.1219 0.0000", "-2.3798 1.3740 4.3321"], "supercell_matrix": [[-2, -3, -1], [0, 2, -1], [3, 0, -1]], "nearest_image_Å": 12.7}, "run_times": ["a rough start in PBEsol or PBEsol+U, an HSE06 relaxation, and the couplings in HSE06 and then in the three other methods, in VASP (189 atoms): 2,844 s on 16 vCPUs (AMD EPYC)."]}